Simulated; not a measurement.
{"subject": "A step of wet etching: the Si–O bond of SiF₃–OSiH₃, attacked in water by NH₂O⁻, with 3 further water molecules", "context": "The cluster is a free molecule that stands for one site of SiO₂, with no lattice to hold it. The etchant is met in alkalis with hydroxylamine. Clusters and etchants are crossed systematically, so this needn't be a workable etch, and one step's rate isn't a film's etch rate.", "cluster_smiles": "F[Si:1](F)(F)[O:2][SiH3]", "etchant_smiles": "[O-:3]N", "numbered_atoms": "1 is the centre, 2 leaves it, and 3 or an atom like it attacks. Protons on N, O, S and halogens are free to move, so the names are of the starting forms.", "total_charge": -1, "method": {"search": "A learned potential (OrbMol-v2), with a correction for the solvent that we fitted to DFT, searched at random for the complexes, intermediates and saddles, with protons passing directly or by way of the other molecules. It kept only paths on which the named etchant breaks the named bond, though a water may bind the centre too, and which leave the cluster's other bonds whole. So an attack by another of the molecules, on another bond or on a capping group may be faster. Most of that search ran on a quicker network that we taught to copy the potential, which then refined the lowest. All structures are closed shells, so no path by way of radicals, or of the solid's own electrons and holes, was searched.", "structures_and_vibrations": "B3LYP-D4 in PySCF, in a C-PCM continuum of water with SMD's radii (but at least 2 Å for metals), then converged the lowest candidates, followed each saddle downhill to both its ends by relaxations in short steps, and gave the vibrations, by differences of its forces. Its basis is def2-SVP on H to F, and def2-TZVP on heavier atoms without the main groups' f functions, with diffuse functions on N, chalcogens and halogens. Every structure, vibration and energy here is from DFT or beyond. ", "energies": "Final energies are single points by PySCF, in the def2-TZVPD basis with density fitting, in SMD's continuum of water at 25 °C, with SMD18's radii for Br and I and at least 2 Å for each metal. Elements past Kr have def2's scalar-relativistic core potentials, and there is no other relativity, no spin–orbit coupling and no counterpoise correction. The second continuum is C-PCM, with 1.2 times the van der Waals radii (1.32 Å for H, and at least 2.4 Å for metals) and no surface tensions. The values in a vacuum are on the same structures. There most ions with two or more negative charges don't bind their last electrons, which only the basis holds in. CCSD(T) is a composite estimate of its basis limit in a vacuum, with ωB97M-V's solvation energy added: Hartree–Fock in quadruple zeta, MP2's correlation extrapolated from triple and quadruple zeta (both by PySCF), and Psi4's DLPNO-CCSD(T) less its local MP2 in triple zeta, with its normal cut-offs, but for a tight one on pairs and looser ones on triples. The bases are jun-cc-pV(n+d)Z for H, B to F and Al to Cl, cc-pwCVnZ for the d block, and aug-cc-pwCVnZ less its highest diffuse shell for the heavier p block, with core potentials from Cu on. The d block's outer cores and the heavier p block's d shells are correlated, and other cores are frozen. On 14 small reactions of ours, the local approximation was 0.014 eV (0.6% of their mean size) from canonical CCSD(T) on average, and at most 0.04 eV (3%), and bound every complex a little too weakly.", "charges_and_bond_orders": "Charges, Wiberg's bond orders (both in intrinsic atomic orbitals) and frontier levels are ωB97M-V's in SMD. Atoms are numbered by their lines in that point's own structure, and angles are in degrees.", "free_energies": "A free energy adds to each method's energy the zero-point and thermal terms of a rigid rotor and harmonic oscillator, with Grimme's free-rotor entropy for soft modes, at 1 mol/L. Each state is the lowest arrangement that was found for it, with no symmetry number or entropy of conformers, so values are for one bond. Changes of conformer and of hydrogen bonds, the moves of protons away from an intermediate's centre or within the reactants' and products' complexes, and a metal's uptake of water are all taken to be fast.", "barriers_and_rates": "The barrier is the largest rise in free energy along the path, from the separate reactants, their complex, or any intermediate that is reached before that rise's top. B3LYP-D4, with estimated thermal terms, judges which minima off the path are so reached. But where such a minimum seemed deep enough to raise the barrier, and its way in lay within about 30 kJ/mol of that top, ωB97M-V at 25 °C settles it for all methods. Every method's barrier is along the path that is lowest by ωB97M-V, which needn't be its own lowest. Rates are Eyring's, with no tunnelling or recrossing. The continuum is that of pure water at 25 °C at every temperature, which is a rough stand-in for a hot or concentrated bath, and its own entropy is counted in the energy. Bringing molecules together costs a gas's entropy here, so a barrier from the separate reactants probably grows too fast with temperature, by roughly 15 kJ/mol in 100 K, and these rates give no reliable activation energy."}, "known_errors": "These calculations missed their check against measurements, in every method. On 31 measured rates of molecules in water, ωB97M-V's barriers are 13 kJ/mol (17%) off on average, which is over a hundredfold in rate. It orders 49 of 53 clearly different pairs of molecules' rates rightly, but its differences are about as far off as the measured ones are large. Against 19 etch rates of Si, Ge and their compounds, each taken as one site's barrier, it's 27 kJ/mol (30%) off, and orders only 16 of 21 clear pairs rightly, so it doesn't predict selectivities. Its 22 activation energies are 30 kJ/mol (51%) too low on average. No molecule tested an oxidation, fluoride's attack on Si, or any bond of Si or Ge but Si–O, and nothing tested HfO₂, ZrO₂, a low-k film or any III–V compound but AlN. For Si–O bonds, ωB97M-V's barriers are 13 kJ/mol (19%) too high on average for four methylsiloxanes with H₃O⁺ and OH⁻, but 30 (30%) too low against six etch rates of silica. In our own tests, three new searches in place of the one, with an earlier and less thorough way of following them up, moved 102 barriers by 4 kJ/mol (6%) on average, 13 of them by over 10, and by at most 26. Converging and vibrating the structures again in a triple-zeta basis on every atom moved 21 smaller cases' barriers by 1.2 kJ/mol (1.4%) on average, and by at most 4. The forces leave out the grid's response. Adding it, on a finer grid, moved 34 structures' free energies by 0.3 kJ/mol on average (0.4% of a typical barrier), and by at most 3.", "separate_reactants": {"about": "The zero of every level is the cluster alone at 1 mol/L, and the etchant together with its waters at 1 mol/L, each in the continuum. The etchant's waters are arranged as in a further search, for forms with fewer hydrogen bonds, whose softer vibrations lower the free energy. ", "cluster": {"centre": "Si2", "centre's_charge": 2.16, "centre's_neighbours": [{"atoms": "Si2–O5", "group": "O(Si), which leaves", "length_ang": 1.569, "bond_order": 0.81, "charge": -1.02, "hydrogen_bonds_accepted": 0}, {"atoms": "Si2–F1", "group": "F", "length_ang": 1.585, "bond_order": 0.66, "charge": -0.57, "hydrogen_bonds_accepted": 0, "angle_from_the_leaving_atom": 112}, {"atoms": "Si2–F3", "group": "F", "length_ang": 1.586, "bond_order": 0.66, "charge": -0.57, "hydrogen_bonds_accepted": 0, "angle_from_the_leaving_atom": 112}, {"atoms": "Si2–F4", "group": "F", "length_ang": 1.586, "bond_order": 0.66, "charge": -0.57, "hydrogen_bonds_accepted": 0, "angle_from_the_leaving_atom": 112}], "highest_filled_eV": -11.712, "lowest_empty_eV": 0.612}, "etchant_with_its_waters": {"molecules": "H₂NO⁻ + 3 H₂O", "highest_filled_eV": -8.154, "imaginary_modes_counted_as_real_per_cm": ["20i"]}}, "mechanism": "associative: the centre takes a new group, and the bond breaks afterwards", "lowest_path_found": [{"point": "held point 1", "what": "No lower saddle was found for this part, in which Si2–N8 forms and H17 moves from O7 to O11. In its place this is the structure relaxed with Si2–N8 held apart, from which DFT falls to the bonded side when it's let go.", "force_left_on_that_bond_eV_per_ang": 0.1, "free_energy_at_25_C_kJ_per_mol": {"ωB97M-V": 40.0, "PBE0-D3(BJ)": 42.0, "r²SCAN-D4": 37.7, "LC-ωPBE-D3(BJ)": 45.1, "CCSD(T)": 45.3, "ωB97M-V in C-PCM": 42.6}, "energy_without_thermal_terms_by_ωB97M-V_kJ_per_mol": -23.4, "centre": "Si2", "centre's_charge": 2.13, "centre's_neighbours": [{"atoms": "Si2–O5", "group": "O(Si), which leaves", "length_ang": 1.578, "bond_order": 0.8, "charge": -1.02, "hydrogen_bonds_accepted": 0}, {"atoms": "Si2–F1", "group": "F", "length_ang": 1.583, "bond_order": 0.66, "charge": -0.56, "hydrogen_bonds_accepted": 0, "angle_from_the_leaving_atom": 114}, {"atoms": "Si2–F3", "group": "F", "length_ang": 1.589, "bond_order": 0.66, "charge": -0.57, "hydrogen_bonds_accepted": 0, "angle_from_the_leaving_atom": 110}, {"atoms": "Si2–F4", "group": "F", "length_ang": 1.586, "bond_order": 0.65, "charge": -0.56, "hydrogen_bonds_accepted": 0, "angle_from_the_leaving_atom": 113}, {"atoms": "Si2–N8", "group": "NH₂(O)", "length_ang": 3.417, "bond_order": 0.03, "charge": -0.47, "hydrogen_bonds_accepted": 0, "angle_from_the_leaving_atom": 73}]}, {"point": "intermediate 1", "what": "an adduct", "molecules": "Si₂H₅NO₂F₃⁻ + 3 H₂O", "free_energy_at_25_C_kJ_per_mol": {"ωB97M-V": -37.1, "PBE0-D3(BJ)": -34.9, "r²SCAN-D4": -36.8, "LC-ωPBE-D3(BJ)": -40.0, "CCSD(T)": -31.2, "ωB97M-V in C-PCM": -31.3}, "energy_without_thermal_terms_by_ωB97M-V_kJ_per_mol": -104.8, "centre": "Si2", "centre's_charge": 2.0, "centre's_neighbours": [{"atoms": "Si2–O5", "group": "O(Si), which leaves", "length_ang": 1.643, "bond_order": 0.69, "charge": -1.03, "hydrogen_bonds_accepted": 0}, {"atoms": "Si2–F1", "group": "F", "length_ang": 1.629, "bond_order": 0.6, "charge": -0.59, "hydrogen_bonds_accepted": 0, "angle_from_the_leaving_atom": 120}, {"atoms": "Si2–F3", "group": "F", "length_ang": 1.676, "bond_order": 0.55, "charge": -0.62, "hydrogen_bonds_accepted": 0, "angle_from_the_leaving_atom": 95}, {"atoms": "Si2–F4", "group": "F", "length_ang": 1.629, "bond_order": 0.6, "charge": -0.59, "hydrogen_bonds_accepted": 0, "angle_from_the_leaving_atom": 120}, {"atoms": "Si2–N8", "group": "NH₂(O)", "length_ang": 1.93, "bond_order": 0.45, "charge": -0.39, "hydrogen_bonds_accepted": 0, "angle_from_the_leaving_atom": 88}]}, {"point": "saddle 1", "what": "Between the two ends of its descents, Si2–O10 forms and H18 moves from O10 to O7.", "unstable_mode_per_cm": "119i", "that_mode_mostly_changes": ["Si2–O10"], "free_energy_at_25_C_kJ_per_mol": {"ωB97M-V": -18.5, "PBE0-D3(BJ)": -13.6, "r²SCAN-D4": -18.4, "LC-ωPBE-D3(BJ)": -18.8, "CCSD(T)": -8.6, "ωB97M-V in C-PCM": -15.4}, "energy_without_thermal_terms_by_ωB97M-V_kJ_per_mol": -92.1, "centre": "Si2", "centre's_charge": 1.97, "centre's_neighbours": [{"atoms": "Si2–O5", "group": "O(Si), which leaves", "length_ang": 1.647, "bond_order": 0.67, "charge": -1.03, "hydrogen_bonds_accepted": 0}, {"atoms": "Si2–F1", "group": "F", "length_ang": 1.652, "bond_order": 0.57, "charge": -0.61, "hydrogen_bonds_accepted": 0, "angle_from_the_leaving_atom": 106}, {"atoms": "Si2–F3", "group": "F", "length_ang": 1.664, "bond_order": 0.57, "charge": -0.61, "hydrogen_bonds_accepted": 0, "angle_from_the_leaving_atom": 100}, {"atoms": "Si2–F4", "group": "F", "length_ang": 1.651, "bond_order": 0.57, "charge": -0.61, "hydrogen_bonds_accepted": 0, "angle_from_the_leaving_atom": 106}, {"atoms": "Si2–N8", "group": "NH₂(O)", "length_ang": 1.932, "bond_order": 0.47, "charge": -0.39, "hydrogen_bonds_accepted": 0, "angle_from_the_leaving_atom": 92}, {"atoms": "Si2–O10", "group": "OH₂", "length_ang": 2.734, "bond_order": 0.1, "charge": -0.82, "hydrogen_bonds_accepted": 0, "angle_from_the_leaving_atom": 173}], "other_imaginary_modes_counted_as_real_per_cm": ["10i"]}, {"point": "intermediate 2", "what": "an adduct", "molecules": "Si₂H₇NO₃F₃⁻ + 2 H₂O", "free_energy_at_25_C_kJ_per_mol": {"ωB97M-V": -81.9, "PBE0-D3(BJ)": -69.9, "r²SCAN-D4": -76.9, "LC-ωPBE-D3(BJ)": -81.4, "CCSD(T)": -69.3, "ωB97M-V in C-PCM": -83.6}, "energy_without_thermal_terms_by_ωB97M-V_kJ_per_mol": -172.2, "centre": "Si2", "centre's_charge": 1.91, "centre's_neighbours": [{"atoms": "Si2–O5", "group": "O(Si), which leaves", "length_ang": 1.706, "bond_order": 0.61, "charge": -1.03, "hydrogen_bonds_accepted": 0}, {"atoms": "Si2–F1", "group": "F", "length_ang": 1.7, "bond_order": 0.51, "charge": -0.64, "hydrogen_bonds_accepted": 0, "angle_from_the_leaving_atom": 94}, {"atoms": "Si2–F3", "group": "F", "length_ang": 1.709, "bond_order": 0.49, "charge": -0.65, "hydrogen_bonds_accepted": 0, "angle_from_the_leaving_atom": 95}, {"atoms": "Si2–F4", "group": "F", "length_ang": 1.716, "bond_order": 0.47, "charge": -0.62, "hydrogen_bonds_accepted": 1, "angle_from_the_leaving_atom": 93}, {"atoms": "Si2–N8", "group": "NH₂(O)", "length_ang": 2.041, "bond_order": 0.38, "charge": -0.37, "hydrogen_bonds_accepted": 0, "angle_from_the_leaving_atom": 176}, {"atoms": "Si2–O10", "group": "OH", "length_ang": 1.765, "bond_order": 0.54, "charge": -0.87, "hydrogen_bonds_accepted": 2, "angle_from_the_leaving_atom": 97}]}, {"point": "saddle 2", "what": "Between the two ends of its descents, Si2–N8 breaks.", "unstable_mode_per_cm": "77i", "that_mode_mostly_changes": ["Si2–N8"], "free_energy_at_25_C_kJ_per_mol": {"ωB97M-V": -52.6, "PBE0-D3(BJ)": -38.6, "r²SCAN-D4": -46.0, "LC-ωPBE-D3(BJ)": -44.8, "CCSD(T)": -41.0, "ωB97M-V in C-PCM": -55.3}, "energy_without_thermal_terms_by_ωB97M-V_kJ_per_mol": -136.9, "centre": "Si2", "centre's_charge": 1.97, "centre's_neighbours": [{"atoms": "Si2–O5", "group": "O(Si), which leaves", "length_ang": 1.666, "bond_order": 0.65, "charge": -1.03, "hydrogen_bonds_accepted": 0}, {"atoms": "Si2–F1", "group": "F", "length_ang": 1.708, "bond_order": 0.49, "charge": -0.61, "hydrogen_bonds_accepted": 1, "angle_from_the_leaving_atom": 97}, {"atoms": "Si2–F3", "group": "F", "length_ang": 1.69, "bond_order": 0.53, "charge": -0.64, "hydrogen_bonds_accepted": 0, "angle_from_the_leaving_atom": 97}, {"atoms": "Si2–F4", "group": "F", "length_ang": 1.665, "bond_order": 0.56, "charge": -0.62, "hydrogen_bonds_accepted": 0, "angle_from_the_leaving_atom": 103}, {"atoms": "Si2–N8", "group": "NH₂(O)", "length_ang": 2.907, "bond_order": 0.09, "charge": -0.45, "hydrogen_bonds_accepted": 0, "angle_from_the_leaving_atom": 172}, {"atoms": "Si2–O10", "group": "OH", "length_ang": 1.701, "bond_order": 0.65, "charge": -0.88, "hydrogen_bonds_accepted": 1, "angle_from_the_leaving_atom": 107}]}, {"point": "intermediate 3", "what": "an adduct", "molecules": "Si₂H₄O₂F₃⁻ + H₃NO + 2 H₂O", "free_energy_at_25_C_kJ_per_mol": {"ωB97M-V": -79.7, "PBE0-D3(BJ)": -71.0, "r²SCAN-D4": -74.1, "LC-ωPBE-D3(BJ)": -76.3, "CCSD(T)": -70.6, "ωB97M-V in C-PCM": -84.3}, "energy_without_thermal_terms_by_ωB97M-V_kJ_per_mol": -163.3, "centre": "Si2", "centre's_charge": 1.98, "centre's_neighbours": [{"atoms": "Si2–O5", "group": "O(Si), which leaves", "length_ang": 1.673, "bond_order": 0.65, "charge": -1.01, "hydrogen_bonds_accepted": 1}, {"atoms": "Si2–F1", "group": "F", "length_ang": 1.756, "bond_order": 0.45, "charge": -0.62, "hydrogen_bonds_accepted": 1, "angle_from_the_leaving_atom": 90}, {"atoms": "Si2–F3", "group": "F", "length_ang": 1.642, "bond_order": 0.59, "charge": -0.6, "hydrogen_bonds_accepted": 0, "angle_from_the_leaving_atom": 118}, {"atoms": "Si2–F4", "group": "F", "length_ang": 1.689, "bond_order": 0.51, "charge": -0.65, "hydrogen_bonds_accepted": 0, "angle_from_the_leaving_atom": 91}, {"atoms": "Si2–O9", "group": "OH", "length_ang": 1.652, "bond_order": 0.74, "charge": -0.92, "hydrogen_bonds_accepted": 1, "angle_from_the_leaving_atom": 121}]}, {"point": "saddle 3", "what": "Between the two ends of its descents, Si2–O7 forms.", "unstable_mode_per_cm": "105i", "that_mode_mostly_changes": ["Si2–O7"], "free_energy_at_25_C_kJ_per_mol": {"ωB97M-V": -41.6, "PBE0-D3(BJ)": -30.8, "r²SCAN-D4": -38.7, "LC-ωPBE-D3(BJ)": -39.3, "CCSD(T)": -26.2, "ωB97M-V in C-PCM": -34.2}, "energy_without_thermal_terms_by_ωB97M-V_kJ_per_mol": -125.4, "centre": "Si2", "centre's_charge": 1.96, "centre's_neighbours": [{"atoms": "Si2–O5", "group": "O(Si), which leaves", "length_ang": 1.705, "bond_order": 0.62, "charge": -1.02, "hydrogen_bonds_accepted": 1}, {"atoms": "Si2–F1", "group": "F", "length_ang": 1.651, "bond_order": 0.56, "charge": -0.62, "hydrogen_bonds_accepted": 0, "angle_from_the_leaving_atom": 102}, {"atoms": "Si2–F3", "group": "F", "length_ang": 1.731, "bond_order": 0.48, "charge": -0.62, "hydrogen_bonds_accepted": 1, "angle_from_the_leaving_atom": 88}, {"atoms": "Si2–F4", "group": "F", "length_ang": 1.68, "bond_order": 0.52, "charge": -0.64, "hydrogen_bonds_accepted": 0, "angle_from_the_leaving_atom": 89}, {"atoms": "Si2–O7", "group": "O(N)", "length_ang": 2.698, "bond_order": 0.1, "charge": -0.64, "hydrogen_bonds_accepted": 2, "angle_from_the_leaving_atom": 76}, {"atoms": "Si2–O11", "group": "OH", "length_ang": 1.687, "bond_order": 0.69, "charge": -0.92, "hydrogen_bonds_accepted": 0, "angle_from_the_leaving_atom": 153}]}, {"point": "intermediate 4", "what": "an adduct", "molecules": "Si₂H₇NO₃F₃⁻ + 2 H₂O", "free_energy_at_25_C_kJ_per_mol": {"ωB97M-V": -70.6, "PBE0-D3(BJ)": -59.6, "r²SCAN-D4": -67.0, "LC-ωPBE-D3(BJ)": -70.4, "CCSD(T)": -54.1, "ωB97M-V in C-PCM": -73.2}, "energy_without_thermal_terms_by_ωB97M-V_kJ_per_mol": -161.5, "centre": "Si2", "centre's_charge": 1.91, "centre's_neighbours": [{"atoms": "Si2–O5", "group": "O(Si), which leaves", "length_ang": 1.75, "bond_order": 0.53, "charge": -1.03, "hydrogen_bonds_accepted": 0}, {"atoms": "Si2–F1", "group": "F", "length_ang": 1.712, "bond_order": 0.5, "charge": -0.65, "hydrogen_bonds_accepted": 0, "angle_from_the_leaving_atom": 176}, {"atoms": "Si2–F3", "group": "F", "length_ang": 1.726, "bond_order": 0.49, "charge": -0.66, "hydrogen_bonds_accepted": 0, "angle_from_the_leaving_atom": 91}, {"atoms": "Si2–F4", "group": "F", "length_ang": 1.716, "bond_order": 0.49, "charge": -0.65, "hydrogen_bonds_accepted": 0, "angle_from_the_leaving_atom": 93}, {"atoms": "Si2–O7", "group": "O(N)", "length_ang": 1.854, "bond_order": 0.46, "charge": -0.65, "hydrogen_bonds_accepted": 0, "angle_from_the_leaving_atom": 89}, {"atoms": "Si2–O11", "group": "OH", "length_ang": 1.765, "bond_order": 0.55, "charge": -0.9, "hydrogen_bonds_accepted": 1, "angle_from_the_leaving_atom": 90}]}, {"point": "saddle 4", "what": "Between the two ends of its descents, Si2–O5 breaks and H15 moves from N8 to O5.", "unstable_mode_per_cm": "142i", "that_mode_mostly_changes": ["N8–H15", "Si2–O5", "O5–H15"], "free_energy_at_25_C_kJ_per_mol": {"ωB97M-V": -23.6, "PBE0-D3(BJ)": -15.8, "r²SCAN-D4": -24.1, "LC-ωPBE-D3(BJ)": -22.2, "CCSD(T)": -7.5, "ωB97M-V in C-PCM": -23.3}, "energy_without_thermal_terms_by_ωB97M-V_kJ_per_mol": -96.0, "centre": "Si2", "centre's_charge": 1.96, "centre's_neighbours": [{"atoms": "Si2–O5", "group": "OH(Si), which leaves", "length_ang": 2.437, "bond_order": 0.15, "charge": -0.91, "hydrogen_bonds_accepted": 1}, {"atoms": "Si2–F1", "group": "F", "length_ang": 1.647, "bond_order": 0.56, "charge": -0.62, "hydrogen_bonds_accepted": 0, "angle_from_the_leaving_atom": 174}, {"atoms": "Si2–F3", "group": "F", "length_ang": 1.68, "bond_order": 0.54, "charge": -0.62, "hydrogen_bonds_accepted": 0, "angle_from_the_leaving_atom": 79}, {"atoms": "Si2–F4", "group": "F", "length_ang": 1.686, "bond_order": 0.53, "charge": -0.63, "hydrogen_bonds_accepted": 0, "angle_from_the_leaving_atom": 86}, {"atoms": "Si2–O7", "group": "O(N)", "length_ang": 1.762, "bond_order": 0.57, "charge": -0.67, "hydrogen_bonds_accepted": 0, "angle_from_the_leaving_atom": 84}, {"atoms": "Si2–O11", "group": "OH", "length_ang": 1.713, "bond_order": 0.62, "charge": -0.88, "hydrogen_bonds_accepted": 1, "angle_from_the_leaving_atom": 83}], "other_changing_bonds": [{"atoms": "O5–H15", "length_ang": 1.098, "bond_order": 0.53}, {"atoms": "N8–H15", "length_ang": 1.419, "bond_order": 0.31}]}, {"point": "the products' complex", "molecules": "SiH₃NO₂F₃⁻ + SiH₄O + 2 H₂O", "free_energy_at_25_C_kJ_per_mol": {"ωB97M-V": -60.1, "PBE0-D3(BJ)": -53.6, "r²SCAN-D4": -59.7, "LC-ωPBE-D3(BJ)": -57.6, "CCSD(T)": -51.3, "ωB97M-V in C-PCM": -58.7}, "energy_without_thermal_terms_by_ωB97M-V_kJ_per_mol": -142.9, "centre": "Si2", "centre's_charge": 1.99, "centre's_neighbours": [{"atoms": "Si2–O5", "group": "OH(Si), which leaves", "length_ang": 3.834, "bond_order": 0, "charge": -0.92, "hydrogen_bonds_accepted": 1}, {"atoms": "Si2–F1", "group": "F", "length_ang": 1.644, "bond_order": 0.59, "charge": -0.61, "hydrogen_bonds_accepted": 0}, {"atoms": "Si2–F3", "group": "F", "length_ang": 1.687, "bond_order": 0.51, "charge": -0.64, "hydrogen_bonds_accepted": 0}, {"atoms": "Si2–F4", "group": "F", "length_ang": 1.701, "bond_order": 0.5, "charge": -0.65, "hydrogen_bonds_accepted": 0}, {"atoms": "Si2–O7", "group": "O(N)", "length_ang": 1.701, "bond_order": 0.63, "charge": -0.63, "hydrogen_bonds_accepted": 1}, {"atoms": "Si2–O11", "group": "OH", "length_ang": 1.665, "bond_order": 0.72, "charge": -0.92, "hydrogen_bonds_accepted": 0}]}], "barrier": {"at_25_C_kJ_per_mol": {"ωB97M-V": 58.3, "PBE0-D3(BJ)": 55.3, "r²SCAN-D4": 52.9, "LC-ωPBE-D3(BJ)": 59.2, "CCSD(T)": 63.1, "ωB97M-V in C-PCM": 61.1}, "range_over_the_methods_kJ_per_mol": 10.2, "that_range_as_percent_of_ωB97M-V's_barrier": 18, "by_ωB97M-V_it_runs": "from intermediate 2 to saddle 4", "its_parts_by_ωB97M-V_kJ_per_mol": {"energy_in_a_vacuum": 92.1, "the_continuum": -15.9, "zero_point_energy": -15.2, "thermal_enthalpy": 1.5, "minus_T_times_entropy": -4.3}, "the_same_rise_by_the_structures'_B3LYP-D4_kJ_per_mol": 54.2}, "rates": [{"celsius": 25, "barrier_by_ωB97M-V_kJ_per_mol": 58.3, "log10_of_the_rate_per_second_with_1_mol_per_L_of_etchant": {"ωB97M-V": 2.6, "PBE0-D3(BJ)": 3.1, "r²SCAN-D4": 3.5, "LC-ωPBE-D3(BJ)": 2.4, "CCSD(T)": 1.7, "ωB97M-V in C-PCM": 2.1}}, {"celsius": 80, "barrier_by_ωB97M-V_kJ_per_mol": 57.7, "log10_of_the_rate_per_second_with_1_mol_per_L_of_etchant": {"ωB97M-V": 4.3, "PBE0-D3(BJ)": 4.6, "r²SCAN-D4": 5.1, "LC-ωPBE-D3(BJ)": 4.2, "CCSD(T)": 3.5, "ωB97M-V in C-PCM": 3.8}}], "no_reactants'_complex": "By ωB97M-V at 25 °C, the lowest that was found lies above both the separate reactants and a saddle or held point that leads on from it, so it's left out, and the path starts from the separate reactants.", "other_minima": [{"point": "intermediate 5", "what": "an adduct", "molecules": "Si₂H₅NO₂F₃⁻ + 3 H₂O", "free_energy_at_25_C_kJ_per_mol": {"ωB97M-V": -66.7, "PBE0-D3(BJ)": -57.7, "r²SCAN-D4": -63.2, "LC-ωPBE-D3(BJ)": -62.1, "CCSD(T)": -57.8, "ωB97M-V in C-PCM": -66.3}, "energy_without_thermal_terms_by_ωB97M-V_kJ_per_mol": -152.3, "centre": "Si2", "centre's_charge": 1.99, "centre's_neighbours": [{"atoms": "Si2–O5", "group": "O(Si), which leaves", "length_ang": 1.665, "bond_order": 0.67, "charge": -1.02, "hydrogen_bonds_accepted": 1}, {"atoms": "Si2–F1", "group": "F", "length_ang": 1.643, "bond_order": 0.59, "charge": -0.6, "hydrogen_bonds_accepted": 0, "angle_from_the_leaving_atom": 118}, {"atoms": "Si2–F3", "group": "F", "length_ang": 1.684, "bond_order": 0.52, "charge": -0.64, "hydrogen_bonds_accepted": 0, "angle_from_the_leaving_atom": 92}, {"atoms": "Si2–F4", "group": "F", "length_ang": 1.707, "bond_order": 0.5, "charge": -0.64, "hydrogen_bonds_accepted": 0, "angle_from_the_leaving_atom": 92}, {"atoms": "Si2–O7", "group": "O(N)", "length_ang": 1.691, "bond_order": 0.66, "charge": -0.63, "hydrogen_bonds_accepted": 1, "angle_from_the_leaving_atom": 122}]}], "net_reaction": {"about": "That bond's reaction with the neutral reagent, between separate molecules in the continuum with no explicit water, each at 1 mol/L but for water, which is pure. Against eight measured equilibria, ωB97M-V's net reactions are 28 kJ/mol (109%) too favourable for the four in which HF replaces a borate's OH, and 6 (47%) off on average for the rest.", "smiles": "F[Si](F)(F)O[SiH3] + NO >> NO[Si](F)(F)F + O[SiH3]", "free_energy_at_25_C_kJ_per_mol": {"ωB97M-V": 19.6, "PBE0-D3(BJ)": 21.8, "r²SCAN-D4": 17.4, "LC-ωPBE-D3(BJ)": 24.5, "CCSD(T)": 20.9, "ωB97M-V in C-PCM": 22.7}, "energy_without_thermal_terms_by_ωB97M-V_kJ_per_mol": 21.8}, "other_saddles_or_held_points": {"about": "These are the structures' own B3LYP-D4 energies, with no thermal terms, above the separate reactants. None is on the paths above.", "list": [{"between": ["intermediate 4", "an adduct"], "is_a_saddle": true, "energy_kJ_per_mol": -129.9, "changing_bonds_ang": ["N–H 1.31", "O–H 1.18"]}, {"between": ["intermediate 5", "an adduct"], "is_a_saddle": true, "energy_kJ_per_mol": -116.1, "changing_bonds_ang": ["Si–O 2.80"]}, {"between": ["the reactants' complex", "intermediate 5"], "is_a_saddle": true, "energy_kJ_per_mol": -17.6, "changing_bonds_ang": ["Si–O 3.36"]}]}, "starts_in_the_search": 10101, "series": ["Si–OSiH₃, with OH or F on the centre, in which what changes is the number of F groups on the centre", "Si–OSiH₃, with F or OSiH₃ on the centre, in which what changes is the number of OSiH₃ groups on the centre", "SiF₃ bound to another Si through O, in which what changes is the group that leaves", "Si–OSiH₃, with F or CH₃ on the centre, in which what changes is the number of CH₃ groups on the centre", "SiF₃ bound to SiH₃ through a bridge, in which what changes is the bridge", "SiF₃–OSiH₃ with each etchant"], "structures_ang": {"the separate cluster": ["F -0.840 -1.371 2.127", "Si -1.008 -0.107 1.184", "F -0.867 1.173 2.108", "F -2.503 -0.129 0.655", "O 0.038 -0.112 0.014", "Si 1.081 0.096 -1.262", "H 1.416 1.532 -1.351", "H 0.395 -0.367 -2.486", "H 2.287 -0.714 -0.989"], "held point 1": ["F 1.555 -2.411 0.293", "Si 0.234 -2.527 1.159", "F 0.056 -4.078 1.452", "F -0.996 -2.118 0.244", "O 0.286 -1.732 2.521", "Si 0.058 -0.333 3.399", "O 1.295 0.897 -0.982", "N 1.022 0.712 0.411", "O -1.969 1.207 -2.957", "O -0.154 3.075 -1.926", "O -0.227 -0.574 -2.338", "H -0.153 -0.758 4.799", "H -1.131 0.375 2.882", "H 1.270 0.503 3.291", "H 1.941 0.620 0.854", "H 0.653 1.608 0.746", "H 0.658 0.235 -1.498", "H 0.452 2.387 -1.565", "H -0.861 2.531 -2.344", "H -2.058 1.190 -3.921", "H -1.298 0.452 -2.730", "H -0.632 -1.261 -1.790"], "intermediate 1": ["F 0.900 -1.043 -1.229", "Si -0.601 -1.086 -0.596", "F -0.905 -2.563 -1.328", "F -0.836 -1.732 0.881", "O -1.831 -0.303 -1.351", "Si -3.014 -0.673 -2.448", "O 0.925 0.577 1.140", "N -0.192 0.581 0.285", "O 0.346 1.959 3.314", "O 2.333 -1.602 1.754", "O 2.912 1.804 -0.110", "H -2.413 -1.128 -3.724", "H -3.791 0.566 -2.677", "H -3.906 -1.729 -1.912", "H -0.058 1.313 -0.427", "H -1.015 0.888 0.822", "H 3.221 1.183 -0.785", "H 1.764 -0.830 1.476", "H 2.839 -1.830 0.961", "H 0.571 2.879 3.114", "H 0.583 1.451 2.481", "H 2.168 1.320 0.358"], "saddle 1": ["F 0.831 -0.795 -1.389", "Si -0.507 -1.027 -0.449", "F -0.595 -2.611 -0.952", "F -1.111 -1.449 1.028", "O -1.768 -0.381 -1.289", "Si -2.877 -0.842 -2.413", "O 1.018 0.711 1.228", "N -0.088 0.680 0.352", "O 0.332 1.956 3.464", "O 1.627 -1.803 1.074", "O 3.058 1.799 -0.086", "H -2.202 -1.339 -3.638", "H -3.695 0.346 -2.748", "H -3.755 -1.910 -1.875", "H 0.069 1.369 -0.397", "H -0.915 1.018 0.863", "H 3.228 1.199 -0.827", "H 1.535 -0.817 1.250", "H 2.371 -1.875 0.458", "H 0.538 2.892 3.325", "H 0.610 1.504 2.613", "H 2.297 1.377 0.409"], "intermediate 2": ["F -1.074 -0.900 -2.131", "Si -0.276 0.051 -0.970", "F -1.220 1.402 -1.420", "F 0.831 -1.230 -0.689", "O -1.296 -0.429 0.311", "Si -2.314 0.329 1.326", "O 2.066 1.260 -2.255", "N 0.918 0.495 -2.564", "O 1.462 0.119 2.471", "O 0.787 1.098 -0.027", "O 0.869 -2.578 1.680", "H -2.518 -0.526 2.525", "H -3.645 0.566 0.703", "H -1.787 1.645 1.777", "H 0.387 1.012 -3.273", "H 1.244 -0.372 -3.004", "H 0.770 -2.163 0.797", "H 1.925 1.417 -1.284", "H 0.389 1.965 0.136", "H 1.235 0.492 1.585", "H 1.278 -0.836 2.363", "H -0.033 -2.817 1.941"], "saddle 2": ["F 0.356 0.228 -0.957", "Si -1.027 0.704 -0.075", "F -2.154 1.112 1.117", "F -0.230 2.125 0.269", "O -1.970 1.104 -1.388", "Si -1.797 1.009 -3.015", "O 1.770 -0.594 2.382", "N 0.737 0.389 2.213", "O 3.018 0.072 -0.134", "O -1.281 -0.946 0.250", "O 0.703 -2.611 0.935", "H -1.567 -0.392 -3.454", "H -3.051 1.504 -3.632", "H -0.667 1.847 -3.492", "H 1.233 1.262 2.019", "H 0.312 0.508 3.138", "H 1.260 -2.784 0.161", "H -0.034 -2.031 0.601", "H -1.991 -1.094 0.891", "H 2.124 0.151 -0.517", "H 2.831 -0.176 0.793", "H 1.426 -1.389 1.895"], "intermediate 3": ["F -0.725 -0.919 -1.536", "Si 0.896 -0.455 -1.044", "F 1.415 -1.088 -2.467", "F 2.485 -0.017 -0.676", "O 0.418 1.149 -1.026", "Si -1.012 1.887 -1.423", "O -2.604 -2.100 -0.021", "N -1.633 -2.498 0.947", "O 0.799 -1.378 0.323", "O 1.677 2.543 1.079", "O 1.515 0.132 2.596", "H -2.116 1.445 -0.540", "H -0.791 3.339 -1.226", "H -1.370 1.640 -2.839", "H -2.071 -1.610 -0.682", "H -1.671 -3.521 0.987", "H -1.982 -2.162 1.851", "H -0.080 -1.814 0.532", "H 2.595 2.780 0.879", "H 1.353 2.093 0.270", "H 1.615 1.010 2.170", "H 1.288 -0.459 1.845"], "saddle 3": ["F 2.259 2.134 -0.174", "Si 1.243 0.863 0.107", "F 0.118 1.824 1.005", "F 2.163 -0.265 -0.733", "O 0.178 0.947 -1.221", "Si -0.966 2.066 -1.610", "O -0.341 -1.302 0.391", "N -0.726 -1.618 -0.902", "O -2.050 0.136 1.841", "O 1.414 -3.126 1.203", "O 1.788 0.189 1.554", "H -0.467 3.452 -1.435", "H -2.211 1.892 -0.823", "H -1.294 1.855 -3.043", "H -0.257 -2.472 -1.241", "H -0.465 -0.827 -1.523", "H -1.743 -1.773 -0.978", "H -1.479 -0.460 1.282", "H 2.266 -2.675 1.283", "H 0.778 -2.408 0.917", "H -1.576 0.981 1.771", "H 1.370 0.587 2.330"], "intermediate 4": ["F -1.329 -2.294 1.654", "Si -0.427 -0.864 1.379", "F 0.929 -1.583 2.167", "F -0.923 -0.212 2.887", "O 0.530 0.545 0.982", "Si 0.683 2.008 1.671", "O 0.142 -1.672 -0.190", "N 1.364 -1.234 -0.687", "O 0.527 -0.361 -3.198", "O -1.441 0.928 -1.841", "O -1.811 -0.156 0.541", "H -0.616 2.721 1.795", "H 1.574 2.832 0.810", "H 1.299 1.946 3.025", "H 1.603 -0.345 -0.200", "H 2.103 -1.933 -0.529", "H 1.252 -1.031 -1.709", "H 0.104 -1.034 -3.752", "H -1.197 1.850 -1.671", "H -1.565 0.517 -0.932", "H -0.224 0.116 -2.751", "H -2.577 -0.745 0.551"], "saddle 4": ["F -2.198 -2.258 0.971", "Si -1.041 -1.102 0.779", "F 0.202 -1.908 1.573", "F -1.333 -0.274 2.219", "O 0.821 0.435 0.449", "Si 0.610 2.069 0.332", "O -0.499 -1.783 -0.752", "N 0.620 -1.194 -1.387", "O -1.661 0.681 -2.725", "O 2.776 -0.574 2.116", "O -1.905 0.100 -0.083", "H 0.264 2.455 -1.060", "H 1.872 2.757 0.712", "H -0.463 2.515 1.251", "H 0.940 -0.166 -0.462", "H 1.316 -1.931 -1.535", "H 0.309 -0.864 -2.307", "H -1.754 0.486 -1.759", "H 2.363 -1.395 2.421", "H 2.086 -0.189 1.527", "H -0.994 1.382 -2.764", "H -2.331 0.758 0.484"], "the products' complex": ["F -1.239 3.086 -1.434", "Si -1.033 1.549 -0.887", "F 0.194 2.092 0.136", "F -2.228 1.021 -1.977", "O 1.319 -0.730 1.107", "Si 1.474 0.240 2.434", "O 0.035 0.552 -1.759", "N 1.376 0.322 -1.319", "O -0.935 -2.104 -2.011", "O -0.767 -2.477 0.769", "O -1.909 1.034 0.432", "H 2.050 -0.594 3.518", "H 2.386 1.379 2.163", "H 0.166 0.762 2.903", "H 1.371 -0.302 0.172", "H 1.883 1.209 -1.412", "H 1.759 -0.301 -2.036", "H -0.669 -1.163 -2.057", "H -1.547 -2.053 1.158", "H -0.026 -1.847 0.948", "H -0.909 -2.295 -1.047", "H -2.752 0.620 0.199"], "intermediate 5": ["F 1.496 2.827 0.870", "Si 0.770 1.381 0.587", "F 0.585 1.170 2.248", "F 1.062 1.614 -1.079", "O -0.878 1.371 0.349", "Si -1.834 1.797 -0.933", "O 1.673 -0.049 0.601", "N 2.012 -0.754 -0.601", "O -0.356 -1.905 -1.405", "O -1.744 -1.416 0.927", "O 0.662 -2.074 2.296", "H -1.672 0.858 -2.068", "H -1.532 3.177 -1.382", "H -3.235 1.734 -0.453", "H 2.462 -0.080 -1.228", "H 0.534 -1.497 -1.181", "H 2.747 -1.398 -0.296", "H -0.724 -1.334 -2.096", "H -1.606 -0.456 1.009", "H -1.306 -1.633 0.067", "H -0.249 -1.977 1.944", "H 1.134 -1.356 1.825"]}, "run_times": ["search by a learned potential (OrbMol-v2) plus a model of solvation, 2 runs (13 to 22 atoms): 217 to 1,043 s each on 16 vCPUs (AMD EPYC).", "convergence of saddles, with the descents to their ends, by B3LYP-D4 in C-PCM water, in PySCF, 10 runs (22 atoms): 219 to 2,434 s each on 8 vCPUs (AMD EPYC, Intel Xeon).", "relaxation of the lowest candidates by B3LYP-D4 in C-PCM water, in PySCF, 7 runs (22 atoms): 81 to 347 s each on 8 vCPUs (AMD EPYC, Intel Xeon).", "vibrations by B3LYP-D4 in C-PCM water, in PySCF, 12 runs (22 atoms): 417 to 652 s each on 16 vCPUs (AMD EPYC, Intel Xeon).", "def2-TZVPD single points in PySCF, in four functionals in SMD water, and in ωB97M-V also in C-PCM and a vacuum, 19 runs (5 to 22 atoms): 28 to 975 s each on 4 vCPUs (AMD EPYC, Intel Xeon).", "search by a learned potential (OrbMol-v2) plus a model of solvation, 4 runs (5 to 9 atoms): 18 to 191 s each on 4 vCPUs (AMD EPYC).", "relaxation of the lowest candidates by B3LYP-D4 in C-PCM water, in PySCF, 5 runs (5 to 13 atoms): 17 to 147 s each on 4 vCPUs (AMD EPYC).", "vibrations by B3LYP-D4 in C-PCM water, in PySCF, 5 runs (5 to 13 atoms): 15 to 181 s each on 4 vCPUs (AMD EPYC)."]}